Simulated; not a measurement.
{"formula": "Ba4Ag3Ga", "space_group": "Pmm2", "property": "Bader charges", "method": {"name": "r²SCAN, with Bader's analysis of the density", "program": "our DFT code", "known_error": "In our tests on over 100 crystals, our DFT code's and VASP's mean charges of an element differed by 0.01 e in the median, and by about 0.3 e at most, in perchlorates, where our DFT code's match a calculation with all the electrons."}, "notes": ["Sites are numbered by element in the order of the structure's list, and are given only where an element's atoms differ by 0.05 e or more.", "A Bader charge is not an oxidation state: in a salt it's usually smaller, and in an alloy it also counts how the atoms share the space.", "Our own script averages the atoms' charges, and gives any maximum of the density on a bond between two like atoms of a non-metal or metalloid to those atoms.", "Electrons between the atoms, as in an electride, count as an atom's unless the density has a maximum there."], "structure": {"cell": {"a": 4.735, "b": 4.963, "c": 12.321}, "sites": [["Ba", "1a", 0, 0, 0], ["Ba", "1b", 0, 0.5, 0.2775], ["Ba", "1c", 0.5, 0, 0.501], ["Ba", "1d", 0.5, 0.5, 0.7818], ["Ag", "1a", 0, 0, 0.7024], ["Ag", "1b", 0, 0.5, 0.5758], ["Ag", "1c", 0.5, 0, 0.1932], ["Ga", "1d", 0.5, 0.5, 0.0785]], "relaxed_in": "r²SCAN", "starting_structure": "a calculated one from the Alexandria database"}, "values": {"mean_charges_e": {"Ba": 1.09, "Ag": -1.09, "Ga": -1.1}, "charges_of_unlike_sites_e": {"Ag1": -1.07, "Ag2": -1.08, "Ag3": -1.12}, "mean_basin_volumes_Å3": {"Ba": 34.1, "Ag": 38.3, "Ga": 38.0}}, "ground_state": {"method": "r²SCAN", "program": "our DFT code", "energy_above_hull_meV_per_atom": 34, "magnetic_order": "none"}, "run_times": {"this_property": ["Our DFT code, r²SCAN single point with Bader charges (8 atoms, 294 k-points): 54 s on 4 vCPUs (AMD EPYC)."]}}